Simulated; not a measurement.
{"material": "amorphous Sb₅₃Ge₁₄Se₃₃", "family": "selector and phase-change alloys", "design": {"base": "Sb", "second": "Se", "second_percent": 33, "third": "Ge", "third_percent": 14, "fourth": null, "fourth_percent": 0}, "nominal_atomic_percent": {"Ge": 14.0, "Sb": 53.0, "Se": 33.0}, "method": "One cell of this glass, which learned potentials quenched from the melt and DFT then relaxed. One cell's values scatter about the glass's. The melts were cooled under a load, which was chosen to bring six trial glasses near their measured densities. So fast a quench leaves more disorder than a real glass has, and the composition may really crystallise or unmix. VASP then calculated the cells in r²SCAN+rVV10 at one k-point, without spin. A learned potential proposes how the ions follow a strain or a field, and directions in which it slides are pinned. That can leave one cell's modulus a fifth too high. The moduli are Voigt's averages, an upper bound. Neighbours are counted within 0.4 Å of the sum of their covalent radii but not across four-membered rings, and their means are over the atoms. The mean bond length averages each kind of bond's median. The formation energy is from the elements' crystals and molecules, with no correction. The electrons' responses are plain r²SCAN's. The spectrum is of independent electrons on a finer mesh, with the empty bands raised by HSE06's shift. Tauc's line is fitted where α is 100,000 to 400,000 per cm. The index is at 1550 nm, from that spectrum alone. The index leaves out the defects' absorption, below the Tauc gap or under 0.25 eV in r²SCAN. A nearly gapless cell's index can be a fifth from the others'.", "check_against_measurements": {"summary": "Against measurements on chalcogenide films and glasses, this method's mean error, and its root-mean-square error in a change, were: density 3% low and 4% (32 cases, and 1 with no value); Young's modulus 14% low and 20% (32 cases); index 7% high and 11% (18 cases); dielectric constant κ 4% high and 24% (8 cases, and 2 with no value); Tauc gap 22% low and 29% (27 cases). Over amorphous materials of all sorts, they were 1% high and 2% for 50 bond lengths, and 1% high and 13% for 53 coordination numbers. Between like materials the Tauc gap did no better than predicting no change. There were too few cases to judge dielectric constant κ. No formation energy or thermal conductivity was compared.", "properties": {"density": {"bar": "met", "least_change_taken_as_resolved": "10%"}, "Young's modulus": {"bar": "missed, with an error in a change of 20%, against a bar of 13% and 44% for predicting no change", "least_change_taken_as_resolved": "22%"}, "refractive index": {"bar": "missed, with an error in a change of 11%, against a bar of 3.5% and 22% for predicting no change", "least_change_taken_as_resolved": "13%"}, "mean bond length": {"bar": "missed, with an error in a change of 2.7% among films, against a bar of 2% and 22% for predicting no change", "least_change_taken_as_resolved": "4%"}, "mean coordination number": {"bar": "missed, with an error in a change of 13% (15% among films), against a bar of 10% and 69% for predicting no change", "least_change_taken_as_resolved": "17%"}}, "failed": {"Tauc gap, between like materials": "an error in a change of 29%, against a bar of 9% and 24% for predicting no change"}}, "atoms_in_the_cell": {"Ge": 14, "Sb": 52, "Se": 32}, "density_g_per_cm3": 5.638, "youngs_modulus_gpa": 31.606, "mean_coordination": 2.98, "mean_bond_length_angstrom": 2.72, "formation_energy_ev_per_atom": -0.028, "bulk_modulus_gpa": 23.152, "shear_modulus_gpa": 12.419, "failures": [], "structure_from_the_learned_potential": {"cubic_cell_side_angstrom": 14.179, "positions_angstrom": {"Ge": [[6.743, 9.232, 7.516], [3.597, 5.559, 12.804], [7.634, 0.426, 1.106], [5.863, 9.64, 4.081], [4.621, 10.581, 0.693], [10.856, 7.466, 1.325], [2.422, 9.095, 12.24], [0.818, 13.998, 5.407], [6.606, 13.125, 2.856], [13.692, 0.125, 7.519], [2.779, 3.619, 11.396], [5.865, 5.597, 9.596], [8.281, 11.984, 5.86], [4.419, 6.181, 4.945]], "Sb": [[11.915, 11.676, 5.33], [9.195, 0.954, 11.865], [2.513, 7.973, 1.919], [13.29, 6.881, 10.558], [11.608, 9.547, 3.188], [7.902, 12.679, 10.043], [5.813, 3.131, 10.551], [1.124, 13.23, 10.917], [9.805, 4.944, 10.15], [1.481, 7.01, 13.551], [7.363, 4.233, 6.631], [11.019, 14.093, 3.708], [11.164, 0.851, 8.138], [13.007, 13.992, 12.578], [13.052, 5.816, 4.155], [3.93, 2.996, 6.598], [1.067, 3.341, 6.542], [3.871, 5.729, 7.802], [9.286, 0.863, 5.912], [6.747, 0.138, 7.975], [2.276, 11.341, 7.467], [12.412, 2.408, 4.111], [10.377, 12.32, 8.604], [13.275, 11.577, 14.17], [9.616, 7.943, 4.643], [12.489, 9.2, 7.266], [0.357, 11.709, 4.116], [12.803, 2.626, 10.599], [10.458, 3.398, 12.659], [8.258, 2.241, 9.327], [1.064, 2.005, 3.956], [7.791, 5.735, 1.566], [0.367, 1.689, 0.108], [11.683, 11.225, 10.98], [3.001, 5.231, 2.771], [5.336, 13.191, 11.994], [6.531, 1.398, 13.094], [0.814, 8.295, 8.701], [12.333, 4.819, 8.794], [8.048, 6.469, 8.339], [12.276, 3.144, 1.309], [11.119, 8.661, 9.77], [0.272, 3.952, 12.512], [3.915, 8.681, 8.062], [10.429, 11.46, 0.617], [5.508, 2.514, 3.444], [10.27, 0.162, 0.766], [9.291, 7.098, 12.077], [4.233, 1.358, 8.931], [4.615, 9.467, 10.747], [0.973, 1.48, 9.342], [3.596, 2.239, 13.967]], "Se": [[2.45, 10.858, 13.943], [11.555, 6.807, 13.23], [9.54, 10.986, 12.408], [4.755, 4.823, 0.72], [2.986, 14.014, 12.944], [6.029, 0.314, 4.766], [5.897, 11.218, 6.176], [8.406, 11.655, 3.428], [9.165, 9.734, 6.523], [11.303, 6.937, 6.417], [8.524, 8.205, 0.988], [13.889, 13.131, 2.02], [1.159, 5.779, 5.52], [3.771, 8.548, 4.912], [0.612, 9.867, 10.853], [2.957, 13.67, 6.415], [13.845, 5.207, 1.669], [7.862, 2.508, 2.302], [6.813, 5.983, 4.597], [4.074, 0.933, 1.977], [3.73, 11.884, 9.524], [13.784, 8.33, 3.916], [7.54, 10.095, 9.657], [9.692, 3.536, 5.8], [13.959, 12.121, 8.528], [2.046, 5.271, 9.717], [8.193, 4.822, 13.203], [6.464, 11.557, 13.771], [4.564, 11.623, 2.907], [5.417, 6.835, 11.657], [10.21, 5.365, 2.513], [4.999, 8.287, 1.06]]}}, "structure_relaxed_by_dft": {"cubic_cell_side_angstrom": 14.274, "positions_angstrom": {"Ge": [[7.069, 9.334, 7.341], [3.603, 5.648, 12.815], [7.56, 0.479, 1.172], [5.862, 9.819, 4.141], [4.572, 10.656, 0.802], [10.737, 7.516, 1.413], [2.372, 9.248, 12.438], [0.928, 13.803, 5.4], [6.454, 13.265, 2.867], [13.567, 14.115, 7.311], [2.815, 3.754, 11.296], [5.966, 5.737, 9.627], [8.315, 12.255, 5.737], [4.467, 6.42, 4.826]], "Sb": [[12.153, 11.627, 5.438], [10.112, 0.784, 12.441], [2.424, 8.003, 1.889], [13.028, 6.955, 10.624], [11.67, 9.506, 3.112], [7.797, 12.765, 10.132], [6.022, 3.263, 10.614], [1.074, 13.162, 10.717], [9.888, 4.968, 10.236], [1.461, 7.067, 13.607], [7.648, 3.933, 6.993], [11.241, 14.079, 3.941], [11.212, 0.965, 8.089], [12.974, 0.01, 12.542], [13.128, 5.708, 4.176], [4.046, 3.079, 6.765], [1.154, 3.276, 6.515], [3.945, 5.857, 7.822], [9.364, 1.014, 5.81], [6.775, 0.207, 8.038], [2.236, 10.993, 7.531], [12.685, 2.217, 4.211], [10.305, 12.578, 8.734], [13.258, 11.832, 14.119], [9.777, 8.068, 4.868], [12.971, 9.337, 7.356], [0.375, 11.664, 3.893], [13.052, 2.617, 10.398], [10.826, 3.546, 12.851], [8.433, 2.322, 9.318], [1.251, 1.781, 4.009], [7.686, 5.874, 2.043], [0.242, 1.741, 0.021], [11.611, 11.34, 11.013], [3.006, 5.259, 2.722], [5.323, 13.172, 12.214], [6.696, 1.346, 13.05], [0.86, 8.318, 9.217], [12.358, 4.887, 8.72], [8.218, 6.46, 8.325], [12.224, 2.915, 1.353], [11.104, 8.89, 9.508], [0.314, 3.967, 12.446], [4.247, 8.861, 8.05], [10.464, 11.481, 0.6], [5.549, 2.595, 3.563], [10.213, 0.078, 0.98], [9.094, 6.914, 12.416], [4.348, 1.469, 9.116], [4.551, 9.583, 10.89], [0.927, 1.303, 8.987], [4.001, 2.233, 13.849]], "Se": [[2.422, 11.012, 14.153], [11.477, 6.988, 13.437], [9.518, 10.883, 12.527], [4.81, 4.966, 0.592], [3.029, 14.118, 13.113], [5.846, 0.317, 4.812], [6.014, 11.404, 6.216], [8.304, 11.797, 3.33], [9.477, 10.112, 6.486], [11.629, 7.132, 6.508], [8.413, 8.276, 1.232], [13.906, 13.258, 1.948], [1.269, 5.689, 5.283], [3.706, 8.748, 4.945], [0.403, 9.989, 11.259], [3.027, 13.241, 6.422], [13.695, 5.078, 1.619], [7.926, 2.475, 2.46], [6.858, 6.421, 4.583], [4.118, 1.15, 1.947], [3.344, 11.921, 9.709], [13.843, 8.212, 3.715], [7.528, 10.202, 9.629], [9.935, 3.652, 5.768], [13.868, 12.134, 8.731], [2.005, 5.465, 9.6], [8.441, 4.581, 13.478], [6.462, 11.617, 14.037], [4.463, 11.757, 2.971], [5.493, 6.977, 11.727], [10.212, 5.47, 2.671], [4.936, 8.338, 1.086]]}}, "run_times": ["melt and quench on a learned NEP in LAMMPS, and an anneal on PET-MAD-S 1.6, 6 runs (98 to 102 atoms): 718 to 823 s each on 4 vCPUs (Intel Xeon).", "r²SCAN+rVV10 relaxation in VASP, 6 runs (98 to 102 atoms): 479 to 1,084 s each on 16 vCPUs (AMD EPYC, Intel Xeon).", "r²SCAN response to a field in VASP, with no result, 2 runs: 77 to 3,967 s each on 16 vCPUs (Intel Xeon).", "r²SCAN+rVV10 elastic constants in VASP, 6 runs (98 to 102 atoms): 586 to 973 s each on 16 vCPUs (AMD EPYC, Intel Xeon).", "HSE06 levels in VASP, 4 runs (98 to 102 atoms): 144 to 286 s each on 16 vCPUs (AMD EPYC, Intel Xeon).", "r²SCAN optical spectrum in VASP, 4 runs (98 to 102 atoms): 335 to 671 s each on 16 vCPUs (AMD EPYC, Intel Xeon).", "r²SCAN response to a field in VASP, 2 runs (102 atoms): 1,828 to 5,294 s each on 16 vCPUs (Intel Xeon).", "r²SCAN+rVV10 force constants in VASP (102 atoms): 368 s on 16 vCPUs (Intel Xeon)."]}